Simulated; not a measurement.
{"material": "amorphous SiO₂/largely crystalline HfO₂ with an oxide layer of 75% Ag and 25% C", "family": "dipole layers between amorphous silica and largely crystalline hafnia", "design": {"dopant": "C", "codopant": "Ag", "share": 75}, "added_cations_1e14_per_cm2": {"Ag": 5.44, "C": 1.81}, "method": "Learned potentials made this structure. NEP89 quenched the two films, and PET-MAD relaxed them, and then, with every mass set to 25 u, melted the middle of the stack at 5000 K, held it at 3200 K for 4.5 ps, cooled it to 1400 K in 9 ps and then to 100 K, and relaxed it. r²SCAN at 500 eV (PAW, Γ point, dipole correction) then relaxed it for up to 12 steps, towards 0.12 eV/Å. Atoms tagged 0 stayed where the potentials put them, and those tagged 2 moved as one body. The undoped stacks' and crystalline oxides' values were calculated beforehand in the DFT code, with the same PAW files. A threshold shift is the vacuum step of a blank, which is the same stack with a layer of HfO₂, less this stack's. In trials with C alone, no chain of bonds joined the silica to the hafnia in 12 of 16 cells. The shift of such a cell is that of two separate faces with the oxide between them, and not of a bonded gate stack. About half of the carbon was free CO₂.", "check_against_measurements": "This method missed its check: for six elements, differences between mean shifts were 0.32 V off, where 0.25 was allowed and predicting no change gives 0.44. That supports a large change's direction, and not its size. The other quantities are unchecked. No measured shift was compared for Ag. No measured shift was compared for C.", "limits": "There is no silicon channel, gate metal or fixed charge, and the layer was put at the interface by hand. The potentials have no explicit long-range electrostatics. PET-MAD's energies favour large dipoles more than r²SCAN's do, so it probably exaggerates differences between layers. The slab's free faces can set its gap. The melt's height is fixed by an assumed volume for each oxide, which the added thickness mostly repeats.", "note": "This is one small glass. Its step scatters from glass to glass by 0.6 to 1.2 V, depending on the layer, so only the mean of many is a prediction. A state's shares are as the DFT code divides it among the atoms, and another division would give other shares.", "zero_of_the_shifts": "The blank only adds HfO₂ to HfO₂, which should shift nothing, yet its vacuum step lies 0.26 ± 0.05 V from that of the stack with no layer, for an unknown cause. So the zero of these shifts is unsure by about that much, and those from the blank were mostly more negative than the measured ones.", "threshold_shift_of_all_cells_V": {"mean": -0.906, "standard_error": 0.093, "cells": 125, "mean_from_the_stack_with_no_layer": -0.631}, "r2SCAN": {"vacuum_step_hafnia_less_silica_eV": -1.302, "slab_gap_eV": 2.191, "highest_filled_state_shares": {"O": 0.48, "Si": 0.0, "Hf": 0.03, "Ag": 0.49, "C": 0.0}, "lowest_empty_state_shares": {"O": 0.35, "Si": 0.01, "Hf": 0.04, "Ag": 0.59, "C": 0.01}, "threshold_shift_V": -0.306, "largest_force_left_eV_per_angstrom": 0.967, "dopants": {"Ag": {"effective_coordination_number": 2.35, "oxygen_bond_angstrom": 2.218, "share_of_its_oxygens_on_Si": 0.22, "share_of_its_oxygens_on_Hf": 0.67}, "C": {"effective_coordination_number": 2.48, "oxygen_bond_angstrom": 1.219, "share_of_its_oxygens_on_Si": 0.0, "share_of_its_oxygens_on_Hf": 0.4}}, "Si_O_Si_bridges": 47, "oxygens_on_one_Si": 2, "O_O_bonds": 0}, "structure_from_the_learned_potentials": {"cell_angstrom": [10.5, 10.5, 29.0], "elements": "O O O Si O Si O Si O O O Si Si O Si O Si O O Si O O O Si Si O O O Si Si O Si O Si O Si O Si O Si O O Si O Si O O O O Si O O O O O O O O O O Si O Si O Si O O O O O Si O Hf Hf O Hf O O O O O O Hf O Hf Hf O Hf O Hf O O O O O Hf Hf Hf O O Hf O Hf O O O O Hf Hf O O O Hf O O O Hf O O Hf O O O Hf O O O O O O Hf O Hf O O O Hf O O Hf O O Hf O Ag O O C Ag O O Ag Ag O O Ag Ag C O", "tags": "111010011010001111101001000000111001010101100100101101010011110010001110222112122122121111221112111212121121212122121122212221212111212212121221111111111111111", "positions_angstrom": [[2.732, 5.802, 10.012], [3.973, 1.85, 11.945], [4.404, 0.336, 9.818], [3.048, 6.274, 8.51], [5.91, 6.013, 9.906], [3.704, 4.766, 6.045], [3.866, 1.414, 7.555], [4.398, 0.35, 11.437], [0.569, 9.385, 12.201], [5.513, 8.206, 5.43], [6.627, 5.334, 12.265], [8.765, 9.824, 6.363], [5.03, 0.634, 8.372], [2.208, 0.648, 5.606], [2.01, 8.936, 11.569], [5.949, 10.402, 11.822], [5.666, 7.332, 9.044], [8.363, 9.005, 11.458], [8.478, 1.698, 9.911], [8.962, 6.721, 6.554], [4.418, 6.724, 12.056], [8.94, 5.704, 7.834], [10.147, 10.12, 5.518], [3.038, 6.086, 11.575], [7.987, 1.631, 8.349], [7.657, 6.452, 5.583], [0.04, 3.918, 8.991], [5.44, 9.821, 7.48], [5.764, 9.775, 5.874], [8.961, 4.293, 8.63], [3.342, 9.765, 12.081], [6.759, 9.016, 11.395], [1.036, 1.391, 9.148], [3.611, 1.467, 5.955], [2.461, 5.691, 5.442], [5.778, 6.602, 12.919], [8.666, 0.412, 7.552], [8.974, 2.15, 11.417], [1.766, 6.825, 7.689], [0.94, 10.278, 9.141], [6.324, 6.992, 7.627], [7.911, 4.415, 9.922], [3.71, 3.318, 11.229], [6.371, 1.542, 8.422], [6.106, 6.777, 6.022], [9.251, 0.732, 12.208], [8.414, 3.063, 7.7], [5.112, 5.533, 5.619], [1.988, 9.363, 9.996], [1.471, 6.856, 6.08], [6.255, 8.574, 9.915], [10.033, 9.943, 9.862], [4.819, 0.511, 5.278], [3.123, 4.545, 12.189], [8.879, 8.308, 6.959], [5.219, 3.701, 10.679], [3.632, 4.993, 7.665], [3.628, 3.132, 5.632], [2.033, 7.336, 11.916], [0.01, 2.743, 11.248], [9.709, 9.871, 11.445], [6.48, 8.01, 12.596], [1.202, 9.896, 6.025], [1.726, 8.403, 5.545], [6.5, 4.751, 10.712], [1.096, 9.805, 7.629], [4.09, 7.516, 8.708], [7.354, 10.024, 5.546], [7.932, 2.983, 12.266], [2.481, 3.144, 10.17], [0.905, 2.831, 9.888], [10.402, 6.494, 5.812], [4.126, 9.332, 23.288], [9.383, 9.327, 23.3], [5.273, 0.579, 23.722], [3.066, 9.298, 19.554], [4.3, 4.057, 19.74], [0.347, 2.327, 21.903], [1.532, 9.339, 18.12], [5.599, 5.831, 21.903], [5.269, 4.082, 23.717], [4.251, 7.547, 19.944], [4.122, 5.828, 23.287], [8.129, 2.327, 21.717], [5.689, 0.485, 18.145], [1.464, 0.579, 22.185], [7.027, 4.077, 19.91], [0.549, 7.436, 18.254], [9.829, 5.717, 18.016], [8.43, 5.816, 19.568], [0.35, 9.329, 21.905], [8.124, 5.831, 21.716], [1.728, 0.597, 20.03], [9.552, 4.062, 19.898], [1.808, 2.344, 18.065], [1.459, 7.578, 22.181], [5.8, 4.074, 18.146], [3.234, 2.321, 19.54], [6.988, 7.56, 20.11], [2.833, 0.584, 23.66], [0.582, 0.704, 18.301], [0.026, 7.573, 23.715], [3.193, 5.784, 19.567], [5.269, 7.579, 23.718], [6.376, 4.05, 16.114], [6.984, 0.56, 20.06], [8.087, 0.579, 23.678], [5.675, 7.559, 18.508], [4.124, 2.328, 23.29], [4.238, 0.532, 19.669], [2.872, 5.826, 21.698], [5.626, 6.603, 14.503], [1.46, 4.077, 22.183], [2.878, 9.34, 21.7], [0.83, 3.798, 15.826], [5.604, 9.332, 21.908], [8.374, 2.308, 19.583], [7.112, 5.956, 18.08], [2.83, 4.08, 23.656], [9.381, 2.325, 23.3], [0.344, 5.826, 21.9], [9.502, 7.73, 19.529], [8.084, 7.58, 23.673], [6.714, 4.08, 22.199], [0.026, 4.076, 23.717], [5.674, 0.128, 16.122], [2.877, 2.327, 21.699], [9.813, 2.436, 18.0], [2.83, 7.581, 23.65], [9.513, 0.426, 19.529], [8.226, 9.342, 19.674], [1.758, 4.085, 20.042], [9.378, 5.825, 23.299], [7.026, 9.242, 18.11], [8.083, 4.078, 23.673], [8.133, 9.337, 21.717], [0.502, 4.087, 18.452], [0.03, 0.576, 23.72], [1.714, 7.547, 19.997], [6.719, 0.58, 22.202], [4.619, 5.858, 18.021], [5.603, 2.329, 21.909], [6.714, 7.58, 22.2], [7.074, 2.18, 18.092], [5.68, 8.666, 15.296], [1.761, 1.847, 14.989], [1.816, 5.797, 18.046], [9.542, 9.389, 16.113], [7.512, 0.537, 14.132], [9.97, 0.032, 16.612], [4.458, 9.154, 18.029], [8.428, 2.192, 16.162], [5.61, 2.12, 15.547], [8.744, 9.361, 15.158], [9.958, 8.285, 16.668], [7.325, 6.326, 15.889], [7.27, 3.704, 14.137], [1.307, 2.821, 15.403], [4.587, 2.344, 17.926]]}, "structure_after_r2SCAN": {"cell_angstrom": [10.5, 10.5, 29.0], "elements": "O O O Si O Si O Si O O O Si Si O Si O Si O O Si O O O Si Si O O O Si Si O Si O Si O Si O Si O Si O O Si O Si O O O O Si O O O O O O O O O O Si O Si O Si O O O O O Si O Hf Hf O Hf O O O O O O Hf O Hf Hf O Hf O Hf O O O O O Hf Hf Hf O O Hf O Hf O O O O Hf Hf O O O Hf O O O Hf O O Hf O O O Hf O O O O O O Hf O Hf O O O Hf O O Hf O O Hf O Ag O O C Ag O O Ag Ag O O Ag Ag C O", "tags": "111010011010001111101001000000111001010101100100101101010011110010001110222112122122121111221112111212121121212122121122212221212111212212121221111111111111111", "positions_angstrom": [[2.656, 5.761, 9.976], [3.929, 1.75, 11.964], [4.411, 0.29, 9.815], [3.048, 6.274, 8.51], [5.776, 5.764, 9.706], [3.704, 4.766, 6.045], [3.866, 1.414, 7.555], [4.349, 0.249, 11.434], [0.508, 9.228, 12.204], [5.513, 8.206, 5.43], [6.699, 5.275, 12.064], [8.765, 9.824, 6.363], [5.03, 0.634, 8.372], [2.208, 0.648, 5.606], [1.956, 8.832, 11.568], [5.856, 10.245, 11.872], [5.647, 7.217, 9.055], [8.292, 8.946, 11.586], [8.51, 1.636, 9.886], [8.962, 6.721, 6.554], [4.462, 6.651, 11.848], [8.94, 5.704, 7.834], [10.147, 10.12, 5.518], [3.033, 6.006, 11.524], [7.987, 1.631, 8.349], [7.657, 6.452, 5.583], [0.04, 3.918, 8.991], [5.44, 9.821, 7.48], [5.764, 9.775, 5.874], [8.961, 4.293, 8.63], [3.268, 9.69, 12.072], [6.697, 8.867, 11.525], [0.943, 1.316, 9.233], [3.611, 1.467, 5.955], [2.461, 5.691, 5.442], [5.755, 6.379, 12.785], [8.666, 0.412, 7.552], [8.972, 2.069, 11.401], [1.766, 6.825, 7.689], [0.871, 10.199, 9.16], [6.324, 6.992, 7.627], [7.916, 4.356, 9.888], [3.695, 3.215, 11.215], [6.371, 1.542, 8.422], [6.106, 6.777, 6.022], [9.338, 0.677, 12.171], [8.414, 3.063, 7.7], [5.112, 5.533, 5.619], [1.928, 9.271, 9.997], [1.471, 6.856, 6.08], [6.256, 8.342, 10.051], [9.968, 9.783, 9.864], [4.819, 0.511, 5.278], [3.152, 4.479, 12.157], [8.879, 8.308, 6.959], [5.207, 3.531, 10.656], [3.632, 4.993, 7.665], [3.628, 3.132, 5.632], [2.049, 7.241, 11.955], [-0.037, 2.777, 11.26], [9.66, 9.77, 11.459], [6.418, 7.868, 12.763], [1.202, 9.896, 6.025], [1.726, 8.403, 5.545], [6.465, 4.61, 10.595], [1.096, 9.805, 7.629], [4.09, 7.516, 8.708], [7.354, 10.024, 5.546], [7.848, 2.868, 12.166], [2.449, 3.066, 10.174], [0.86, 2.799, 9.903], [10.402, 6.494, 5.812], [4.04, 8.156, 22.938], [9.297, 8.151, 22.95], [5.187, -0.597, 23.372], [2.957, 8.146, 19.22], [4.186, 2.919, 19.435], [0.261, 1.151, 21.553], [1.456, 8.159, 17.8], [5.512, 4.655, 21.553], [5.183, 2.905, 23.367], [4.155, 6.406, 19.614], [4.036, 4.652, 22.937], [8.043, 1.151, 21.367], [5.562, -0.582, 17.857], [1.378, -0.597, 21.835], [6.933, 2.931, 19.554], [0.482, 6.247, 17.898], [9.729, 4.55, 17.693], [8.324, 4.658, 19.207], [0.264, 8.152, 21.554], [8.038, 4.654, 21.366], [1.614, -0.56, 19.67], [9.447, 2.876, 19.538], [1.701, 1.164, 17.684], [1.373, 6.401, 21.831], [5.66, 2.94, 17.825], [3.1, 1.182, 19.199], [6.904, 6.407, 19.763], [2.747, -0.593, 23.31], [0.48, -0.481, 17.925], [-0.06, 6.397, 23.365], [3.087, 4.632, 19.231], [5.182, 6.403, 23.368], [6.12, 3.005, 15.849], [6.891, -0.592, 19.711], [8.001, -0.597, 23.328], [5.572, 6.409, 18.18], [4.037, 1.152, 22.94], [4.123, -0.619, 19.349], [2.786, 4.649, 21.348], [5.435, 5.918, 14.284], [1.374, 2.901, 21.832], [2.792, 8.164, 21.35], [0.678, 2.858, 15.561], [5.518, 8.156, 21.558], [8.276, 1.143, 19.214], [7.01, 4.847, 17.73], [2.743, 2.904, 23.306], [9.295, 1.148, 22.949], [0.258, 4.65, 21.549], [9.401, 6.604, 19.11], [7.998, 6.403, 23.323], [6.628, 2.903, 21.849], [-0.06, 2.9, 23.367], [5.366, -0.755, 15.86], [2.79, 1.15, 21.349], [9.693, 1.258, 17.614], [2.744, 6.405, 23.3], [9.404, -0.746, 19.139], [8.123, 8.184, 19.307], [1.652, 2.894, 19.684], [9.292, 4.649, 22.948], [6.9, 8.104, 17.752], [7.997, 2.902, 23.323], [8.047, 8.16, 21.367], [0.386, 2.907, 18.09], [-0.056, -0.6, 23.37], [1.622, 6.362, 19.657], [6.632, -0.596, 21.852], [4.5, 4.724, 17.701], [5.517, 1.153, 21.559], [6.627, 6.404, 21.85], [6.964, 1.042, 17.729], [4.864, 7.601, 15.42], [2.076, 1.352, 14.499], [1.726, 4.612, 17.699], [9.63, 8.099, 15.72], [7.198, -1.184, 14.788], [9.954, -1.257, 16.262], [4.326, 8.01, 17.679], [8.225, 1.23, 15.745], [5.232, 1.165, 14.902], [8.842, 8.027, 14.744], [10.107, 7.003, 16.21], [7.205, 5.424, 15.556], [7.08, 3.022, 14.008], [1.395, 2.103, 15.029], [4.463, 1.227, 17.641]]}, "run_times": ["melt and quench of 2 cells with the learned potential PET-MAD, 64 runs (159 atoms): 2,135 to 7,452 s each on 4 vCPUs (AMD EPYC, Intel Xeon).", "r²SCAN relaxation, 126 runs (159 atoms): 114 to 886 s each on 16 vCPUs (AMD EPYC, Intel Xeon).", "HSE06 single point, 4 runs (159 atoms): 567 to 666 s each on 16 vCPUs (AMD EPYC, Intel Xeon)."]}